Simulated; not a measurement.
{"series": "A free film of a compound in the phase monoclinic (P2₁/c) with (001) faces, 8 layers of cations thick, at its crystal's own lattice, with 2 × (O replaced by 2 F) on each face of the cell", "what_changes": "the compound", "about": "These values are gathered from the members' own records, and the series may have further members that aren't given here. A pair of members is compared in the methods that have both. The methods disagree on it if two put it in opposite orders, each by more than any stated margin, and it's otherwise too close to tell if one is within that margin. Signs are counted likewise. A percentage is null where the mean size is within the margin. Agreement between methods doesn't show that they're right.", "quantities": [{"quantity": "the mean surface energy of its two faces, against free HF and H2O at 0 K, in J/m²", "methods_and_checks": ["Single points, in VASP unless another code is named, on r²SCAN+rVV10 structures that the learned potential PET-MAD searched, at 0 K with static nuclei. One-shot HSE06 is HSE06's energy and levels on r²SCAN+rVV10's orbitals, without self-consistency. It hasn't been checked against measurements. A search with twice the effort, from another seed, found a lower form, by over 0.02 J/m², in 3 of 34 films with an ending or moved ions that keep their phase. The largest gain was 0.09 J/m², or 8% of their mean surface energy. The records give the forms so found, but a film with no such start may have missed as much."], "members": [{"member": "HfO2", "r²SCAN+rVV10": -0.941, "r²SCAN": -1.093, "PBEsol": -0.896, "LDA": -1.017, "one-shot HSE06": -0.961, "HSE06": -0.964}, {"member": "ZrO2", "r²SCAN+rVV10": -0.971, "r²SCAN": -1.098, "PBEsol": -0.914, "LDA": -1.041, "one-shot HSE06": -0.97, "HSE06": -0.975}, {"member": "Hf0.5Zr0.5O2", "r²SCAN+rVV10": -0.957, "r²SCAN": -1.099, "PBEsol": -0.909, "LDA": -1.032, "one-shot HSE06": -0.973, "HSE06": -0.977}], "agreement": {"margin": 0.02, "all methods": {"on_each_member's_sign": {"agree": 3, "disagree": 0}, "on_each_pair's_order": {"agree": 0, "disagree": 0, "too_close_to_tell": 3}}, "r²SCAN against r²SCAN+rVV10": {"on_each_member's_sign": {"agree": 3, "disagree": 0}, "on_each_pair's_order": {"agree": 0, "disagree": 0, "too_close_to_tell": 3}, "mean_difference": -0.14, "mean_absolute_difference_as_percent_of_the_mean_size": 14.7, "mean_absolute_difference_in_changes_between_members_as_percent_of_their_mean_size": 83.3}, "PBEsol against r²SCAN+rVV10": {"on_each_member's_sign": {"agree": 3, "disagree": 0}, "on_each_pair's_order": {"agree": 0, "disagree": 0, "too_close_to_tell": 3}, "mean_difference": 0.05, "mean_absolute_difference_as_percent_of_the_mean_size": 5.2, "mean_absolute_difference_in_changes_between_members_as_percent_of_their_mean_size": 40.0}, "LDA against r²SCAN+rVV10": {"on_each_member's_sign": {"agree": 3, "disagree": 0}, "on_each_pair's_order": {"agree": 1, "disagree": 0, "too_close_to_tell": 2}, "mean_difference": -0.0737, "mean_absolute_difference_as_percent_of_the_mean_size": 7.7, "mean_absolute_difference_in_changes_between_members_as_percent_of_their_mean_size": 20.0}, "one-shot HSE06 against r²SCAN+rVV10": {"on_each_member's_sign": {"agree": 3, "disagree": 0}, "on_each_pair's_order": {"agree": 0, "disagree": 0, "too_close_to_tell": 3}, "mean_difference": -0.0117, "mean_absolute_difference_as_percent_of_the_mean_size": 1.3, "mean_absolute_difference_in_changes_between_members_as_percent_of_their_mean_size": 70.0}, "HSE06 against r²SCAN+rVV10": {"on_each_member's_sign": {"agree": 3, "disagree": 0}, "on_each_pair's_order": {"agree": 0, "disagree": 0, "too_close_to_tell": 3}, "mean_difference": -0.0157, "mean_absolute_difference_as_percent_of_the_mean_size": 1.6, "mean_absolute_difference_in_changes_between_members_as_percent_of_their_mean_size": 63.3}}}, {"quantity": "the film's energy over the compound's usual crystal, against free HF and H2O at 0 K, in meV per cation", "methods_and_checks": ["Single points, in VASP unless another code is named, on r²SCAN+rVV10 structures that the learned potential PET-MAD searched, at 0 K with static nuclei. One-shot HSE06 is HSE06's energy and levels on r²SCAN+rVV10's orbitals, without self-consistency. It hasn't been checked against measurements. A search with twice the effort, from another seed, found a lower form, by over 0.02 J/m², in 3 of 34 films with an ending or moved ions that keep their phase. The largest gain was 0.09 J/m², or 8% of their mean surface energy. The records give the forms so found, but a film with no such start may have missed as much."], "members": [{"member": "HfO2", "r²SCAN+rVV10": -193.5, "r²SCAN": -224.8, "PBEsol": -184.3, "LDA": -209.2, "one-shot HSE06": -197.6, "HSE06": -198.3}, {"member": "ZrO2", "r²SCAN+rVV10": -203.4, "r²SCAN": -229.9, "PBEsol": -191.4, "LDA": -218.0, "one-shot HSE06": -203.2, "HSE06": -204.3}, {"member": "Hf0.5Zr0.5O2", "r²SCAN+rVV10": -198.2, "r²SCAN": -227.8, "PBEsol": -188.6, "LDA": -214.0, "one-shot HSE06": -201.8, "HSE06": -202.7}], "agreement": {"margin": 3.0, "all methods": {"on_each_member's_sign": {"agree": 3, "disagree": 0}, "on_each_pair's_order": {"agree": 1, "disagree": 0, "too_close_to_tell": 2}}, "r²SCAN against r²SCAN+rVV10": {"on_each_member's_sign": {"agree": 3, "disagree": 0}, "on_each_pair's_order": {"agree": 1, "disagree": 0, "too_close_to_tell": 2}, "mean_difference": -29.1, "mean_absolute_difference_as_percent_of_the_mean_size": 14.7, "mean_absolute_difference_in_changes_between_members_as_percent_of_their_mean_size": 48.5}, "PBEsol against r²SCAN+rVV10": {"on_each_member's_sign": {"agree": 3, "disagree": 0}, "on_each_pair's_order": {"agree": 2, "disagree": 0, "too_close_to_tell": 1}, "mean_difference": 10.3, "mean_absolute_difference_as_percent_of_the_mean_size": 5.2, "mean_absolute_difference_in_changes_between_members_as_percent_of_their_mean_size": 28.3}, "LDA against r²SCAN+rVV10": {"on_each_member's_sign": {"agree": 3, "disagree": 0}, "on_each_pair's_order": {"agree": 3, "disagree": 0}, "mean_difference": -15.4, "mean_absolute_difference_as_percent_of_the_mean_size": 7.7, "mean_absolute_difference_in_changes_between_members_as_percent_of_their_mean_size": 12.1}, "one-shot HSE06 against r²SCAN+rVV10": {"on_each_member's_sign": {"agree": 3, "disagree": 0}, "on_each_pair's_order": {"agree": 2, "disagree": 0, "too_close_to_tell": 1}, "mean_difference": -2.5, "mean_absolute_difference_as_percent_of_the_mean_size": 1.3, "mean_absolute_difference_in_changes_between_members_as_percent_of_their_mean_size": 43.4}, "HSE06 against r²SCAN+rVV10": {"on_each_member's_sign": {"agree": 3, "disagree": 0}, "on_each_pair's_order": {"agree": 2, "disagree": 0, "too_close_to_tell": 1}, "mean_difference": -3.4, "mean_absolute_difference_as_percent_of_the_mean_size": 1.7, "mean_absolute_difference_in_changes_between_members_as_percent_of_their_mean_size": 39.4}}}, {"quantity": "the film's gap, in eV", "methods_and_checks": ["Single points, in VASP unless another code is named, on r²SCAN+rVV10 structures that the learned potential PET-MAD searched, at 0 K with static nuclei. One-shot HSE06 is HSE06's energy and levels on r²SCAN+rVV10's orbitals, without self-consistency. The crystals' ionisation energies in HSE06, one-shot or self-consistent, against 9 from photoemission on oxides and GaN: 7% off on average (our mark is 10%), and 3 are too large in size; the changes between them are 71% off (mark 50%), and 24 of 27 go the right way. This missed our marks. A search with twice the effort, from another seed, found a lower form, by over 0.02 J/m², in 3 of 34 films with an ending or moved ions that keep their phase. The largest gain was 0.09 J/m², or 8% of their mean surface energy. The records give the forms so found, but a film with no such start may have missed as much. One-shot gaps are wider than self-consistent ones by 10% in TiO2, 32% in CeO2, and within 5% of them in our other compounds that had both."], "members": [{"member": "HfO2", "r²SCAN+rVV10": 4.63, "one-shot HSE06": 5.84, "HSE06": 5.74}, {"member": "ZrO2", "r²SCAN+rVV10": 4.24, "one-shot HSE06": 5.42, "HSE06": 5.33}, {"member": "Hf0.5Zr0.5O2", "r²SCAN+rVV10": 4.33, "one-shot HSE06": 5.53, "HSE06": 5.44}], "agreement": {"margin": 0.05, "all methods": {"on_each_member's_sign": {"agree": 3, "disagree": 0}, "on_each_pair's_order": {"agree": 3, "disagree": 0}}, "one-shot HSE06 against r²SCAN+rVV10": {"on_each_member's_sign": {"agree": 3, "disagree": 0}, "on_each_pair's_order": {"agree": 3, "disagree": 0}, "mean_difference": 1.2, "mean_absolute_difference_as_percent_of_the_mean_size": 27.2, "mean_absolute_difference_in_changes_between_members_as_percent_of_their_mean_size": 7.7}, "HSE06 against r²SCAN+rVV10": {"on_each_member's_sign": {"agree": 3, "disagree": 0}, "on_each_pair's_order": {"agree": 3, "disagree": 0}, "mean_difference": 1.1, "mean_absolute_difference_as_percent_of_the_mean_size": 25.1, "mean_absolute_difference_in_changes_between_members_as_percent_of_their_mean_size": 5.1}}}, {"quantity": "the crystal's ionisation energy through the film's faces, as their mean, in eV", "methods_and_checks": ["Single points, in VASP unless another code is named, on r²SCAN+rVV10 structures that the learned potential PET-MAD searched, at 0 K with static nuclei. One-shot HSE06 is HSE06's energy and levels on r²SCAN+rVV10's orbitals, without self-consistency. The crystals' ionisation energies in HSE06, one-shot or self-consistent, against 9 from photoemission on oxides and GaN: 7% off on average (our mark is 10%), and 3 are too large in size; the changes between them are 71% off (mark 50%), and 24 of 27 go the right way. This missed our marks. A search with twice the effort, from another seed, found a lower form, by over 0.02 J/m², in 3 of 34 films with an ending or moved ions that keep their phase. The largest gain was 0.09 J/m², or 8% of their mean surface energy. The records give the forms so found, but a film with no such start may have missed as much. One-shot gaps are wider than self-consistent ones by 10% in TiO2, 32% in CeO2, and within 5% of them in our other compounds that had both."], "members": [{"member": "HfO2", "r²SCAN+rVV10": 9.48, "one-shot HSE06": 10.22, "HSE06": 10.33}, {"member": "ZrO2", "r²SCAN+rVV10": 9.34, "one-shot HSE06": 10.07, "HSE06": 10.18}, {"member": "Hf0.5Zr0.5O2", "r²SCAN+rVV10": 9.42, "one-shot HSE06": 10.16, "HSE06": 10.27}], "agreement": {"margin": 0.05, "all methods": {"on_each_member's_sign": {"agree": 3, "disagree": 0}, "on_each_pair's_order": {"agree": 3, "disagree": 0}}, "one-shot HSE06 against r²SCAN+rVV10": {"on_each_member's_sign": {"agree": 3, "disagree": 0}, "on_each_pair's_order": {"agree": 3, "disagree": 0}, "mean_difference": 0.737, "mean_absolute_difference_as_percent_of_the_mean_size": 7.8, "mean_absolute_difference_in_changes_between_members_as_percent_of_their_mean_size": 7.1}, "HSE06 against r²SCAN+rVV10": {"on_each_member's_sign": {"agree": 3, "disagree": 0}, "on_each_pair's_order": {"agree": 3, "disagree": 0}, "mean_difference": 0.847, "mean_absolute_difference_as_percent_of_the_mean_size": 9.0, "mean_absolute_difference_in_changes_between_members_as_percent_of_their_mean_size": 7.1}}}, {"quantity": "the energy of the change from the bare film, against free HF and H2O at 0 K, in eV for each (O replaced by 2 F)", "methods_and_checks": ["Single points, in VASP unless another code is named, on r²SCAN+rVV10 structures that the learned potential PET-MAD searched, at 0 K with static nuclei. One-shot HSE06 is HSE06's energy and levels on r²SCAN+rVV10's orbitals, without self-consistency. It hasn't been checked against measurements. A search with twice the effort, from another seed, found a lower form, by over 0.02 J/m², in 3 of 34 films with an ending or moved ions that keep their phase. The largest gain was 0.09 J/m², or 8% of their mean surface energy. The records give the forms so found, but a film with no such start may have missed as much."], "members": [{"member": "HfO2", "r²SCAN+rVV10": -2.452, "r²SCAN": -2.358, "PBEsol": -2.137, "LDA": -2.47, "one-shot HSE06": -2.124, "HSE06": -2.123}, {"member": "ZrO2", "r²SCAN+rVV10": -2.349, "r²SCAN": -2.246, "PBEsol": -2.065, "LDA": -2.419, "one-shot HSE06": -2.052, "HSE06": -2.057}, {"member": "Hf0.5Zr0.5O2", "r²SCAN+rVV10": -2.398, "r²SCAN": -2.303, "PBEsol": -2.102, "LDA": -2.442, "one-shot HSE06": -2.091, "HSE06": -2.093}], "agreement": {"margin": 0.03, "all methods": {"on_each_member's_sign": {"agree": 3, "disagree": 0}, "on_each_pair's_order": {"agree": 1, "disagree": 0, "too_close_to_tell": 2}}, "r²SCAN against r²SCAN+rVV10": {"on_each_member's_sign": {"agree": 3, "disagree": 0}, "on_each_pair's_order": {"agree": 3, "disagree": 0}, "mean_difference": 0.0973, "mean_absolute_difference_as_percent_of_the_mean_size": 4.1, "mean_absolute_difference_in_changes_between_members_as_percent_of_their_mean_size": 8.7}, "PBEsol against r²SCAN+rVV10": {"on_each_member's_sign": {"agree": 3, "disagree": 0}, "on_each_pair's_order": {"agree": 3, "disagree": 0}, "mean_difference": 0.298, "mean_absolute_difference_as_percent_of_the_mean_size": 12.4, "mean_absolute_difference_in_changes_between_members_as_percent_of_their_mean_size": 30.1}, "LDA against r²SCAN+rVV10": {"on_each_member's_sign": {"agree": 3, "disagree": 0}, "on_each_pair's_order": {"agree": 1, "disagree": 0, "too_close_to_tell": 2}, "mean_difference": -0.044, "mean_absolute_difference_as_percent_of_the_mean_size": 1.8, "mean_absolute_difference_in_changes_between_members_as_percent_of_their_mean_size": 50.5}, "one-shot HSE06 against r²SCAN+rVV10": {"on_each_member's_sign": {"agree": 3, "disagree": 0}, "on_each_pair's_order": {"agree": 3, "disagree": 0}, "mean_difference": 0.311, "mean_absolute_difference_as_percent_of_the_mean_size": 12.9, "mean_absolute_difference_in_changes_between_members_as_percent_of_their_mean_size": 30.1}, "HSE06 against r²SCAN+rVV10": {"on_each_member's_sign": {"agree": 3, "disagree": 0}, "on_each_pair's_order": {"agree": 2, "disagree": 0, "too_close_to_tell": 1}, "mean_difference": 0.309, "mean_absolute_difference_as_percent_of_the_mean_size": 12.9, "mean_absolute_difference_in_changes_between_members_as_percent_of_their_mean_size": 35.9}}}, {"quantity": "the mean surface stress, in N/m", "methods_and_checks": ["Single points, in VASP unless another code is named, on r²SCAN+rVV10 structures that the learned potential PET-MAD searched, at 0 K with static nuclei. One-shot HSE06 is HSE06's energy and levels on r²SCAN+rVV10's orbitals, without self-consistency. It hasn't been checked against measurements. A search with twice the effort, from another seed, found a lower form, by over 0.02 J/m², in 3 of 34 films with an ending or moved ions that keep their phase. The largest gain was 0.09 J/m², or 8% of their mean surface energy. The records give the forms so found, but a film with no such start may have missed as much."], "members": [{"member": "HfO2", "r²SCAN+rVV10": -0.53}, {"member": "ZrO2", "r²SCAN+rVV10": -0.45}, {"member": "Hf0.5Zr0.5O2", "r²SCAN+rVV10": -0.6}]}]}